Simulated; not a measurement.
{"formula": "SrMn2O6", "space_group": "P-31m", "property": "magnetocrystalline anisotropy and orbital moments", "method": {"name": "r²SCAN with spin–orbit coupling, by second variation with a local stand-in for r²SCAN's exchange–correlation kernel in the spins' response", "program": "dft", "known_error": "On 20 ferromagnetic metals in our tests, given their measured structures and orders, it had the measured easy direction for 15 and the anisotropy constant within a factor of two for 10, but another order can reverse its sign."}, "notes": ["The finest k-mesh has 3,584 points, with 72 empty bands and a smearing of 0.1 eV.", "The remaining notes are on the crystal's structure and ground state.", "r²SCAN+U can choose the wrong magnetic order, or give one to a crystal that really has none."], "caution": "The crystal's structure or ground state is in some doubt; see the notes after the results.", "values": {"anisotropy_constant_MJ_per_m3": null}, "structure": {"cell": {"a": 4.909, "c": 5.413}, "sites": [["Sr", "1a", 0, 0, 0], ["Mn", "2d", "1/3", "2/3", 0.5], ["O", "6k", 0.3866, 0, 0.3046]], "relaxed_in": "r²SCAN+U (U = 1.7 eV on Mn)", "starting_structure": "a calculated one from the Open Quantum Materials Database"}, "ground_state": {"method": "r²SCAN+U", "program": "dft", "energy_above_hull_meV_per_atom": 164, "magnetic_order": "ferromagnetic"}, "notes_on_the_results": {"notes": ["None of the figures below is given as a value, since it is an oxide or a halide that comes out as a metal, which is often false and then spoils the anisotropy.", "Spin–orbit coupling is added to the collinear state by second variation. In r²SCAN the spin moments within atomic spheres are Mn 2.04, O −0.10 μB. This calculation leaves out the U, so its moments and gap differ from the ground state's. The net spin moment gives μ₀M = 0.41 T.", "The easy axis comes out as c. Spins at right angles to it, along [1 −1 0], cost 0.052 meV per magnetic atom more, so K = 0.147 MJ/m³, to within about 0.007 from the k-points and their smearing.", "Orbital moments within atomic spheres, in second variation, with the spins along c and then along [1 −1 0], and positive where parallel to the atom's spin: Mn −0.022 and −0.019 μB.", "The remaining notes are on the crystal's structure and ground state.", "The gap depends on the magnetic order: on the k-points of the final runs in r²SCAN+U, an order with opposed spins at +5.9 meV per Mn has a gap of about 0.6 eV, where the given order has none.", "The Mn ions lie on a symmetry axis and, by a rough count from the net moment, may have their d level partly filled, and no run started from a Jahn–Teller distortion that alternates from ion to ion. So r²SCAN+U could have missed a gap that needs such a distortion, or an order of the orbitals or charges.", "The crystal comes out as a metal with its U, which suits insulators: a U favours moments, and an order of charges or orbitals that would open a gap can be missed."]}, "run_times": {"this_property": ["r²SCAN single point with force-theorem magnetic anisotropy, 2 runs (9 atoms, 448 k-points, spin-polarised): 19 s and 49 s (3,584-point k-mesh for the non-self-consistent bands) on 16 vCPUs (AMD EPYC).", "pymatgen, Ewald sums of magnetic dipoles: 1 s on 4 vCPUs (AMD EPYC).", "Together these used 18 vCPU-minutes."]}}